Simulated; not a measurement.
{"formula": "YZnGe", "space_group": "P6_3/mmc", "property": "phonon-limited electrical resistivity", "method": {"name": "Harmonic phonons and their coupling to the electrons by linear response in r²SCAN, without spin–orbit coupling, and then the Boltzmann equation, whose result our own script scales to the converged plasma energy", "program": "dft", "known_error": "In our tests it gave 0.35 to 1.6 times the measured resistivities of 37 compounds, and typically 0.85 times."}, "notes": ["The mesh of phonons stands for a supercell 13 Å wide. The electrons' smearing of 0.4 eV, with which the phonons were calculated, can hide a weak charge-density wave. For the sums over the Fermi surface, the phonons and their coupling were interpolated onto a much denser mesh.", "The resistivity that is given without an axis is the inverse of the conductivity's mean over directions, the mean free path is a mean too, and the plasma energy a root mean square.", "In our tests on 20 superconductors, λ in r²SCAN was typically 1.5 times the value inferred from experiment."], "caution": "Some of these results are doubtful; see the notes after them.", "values": {"resistivity_300K_microohm_cm": 31, "resistivity_by_axis_300K_microohm_cm": {"a": 25, "c": 59}, "resistivity_rise_300K_percent_per_K": 0.36, "resistivity_77K_microohm_cm": 5.1, "resistivity_of_8nm_wire_along_best_of_three_axes_300K_microohm_cm": 55, "current_weighted_mean_free_path_300K_nm": 13, "drude_lifetime_300K_fs": 22, "electronic_thermal_conductivity_by_wiedemann_franz_300K_W_per_m_K": 24, "plasma_energy_eV": 2.7, "plasma_energy_by_axis_eV": {"a": 2.9, "c": 2.1}, "root_mean_square_fermi_speed_1e6_m_per_s": 0.57, "states_of_both_spins_at_fermi_level_per_eV_per_atom": 0.17, "electron_phonon_coupling_lambda": 0.19, "transport_electron_phonon_coupling": 0.19, "phonon_energy_below_which_half_of_the_transport_coupling_lies_meV": 16, "phonon_energy_below_which_half_of_the_resistivity_at_77K_lies_meV": 14}, "structure": {"cell": {"a": 4.189, "c": 15.889}, "sites": [["Y", "2a", 0, 0, 0], ["Y", "2b", 0, 0, 0.25], ["Zn", "4f", "1/3", "2/3", 0.1464], ["Ge", "4f", "1/3", "2/3", 0.6146]], "relaxed_in": "r²SCAN", "starting_structure": "a calculated one from the Materials Project"}, "ground_state": {"method": "r²SCAN", "program": "dft", "energy_above_hull_meV_per_atom": 0, "magnetic_order": "none"}, "notes_on_the_results": {"notes": ["In μΩ cm, the resistivity is 1207 times the transport coupling, λ_tr, over the square of the plasma energy in eV, times 0.96 for how fully 300 K excites the phonons, and times 1.00 for the rest: the current favours the states that scatter least, and the bands change within kT of the Fermi level. The rise with temperature and the value at 77 K are by Ziman's formula, which at 77 K lay 10 to 80% above the full Boltzmann equation in our tests.", "The wire is a square one along a, the best of three directions at right angles, whose walls scatter every electron diffusely. Wires in other directions may differ: in our two tests on cubic metals, they gave up to 7% more in NiAl, and about twice as much in ReO₃.", "The mean free path isn't scaled to the converged plasma energy, and its convergence with the mesh for the Fermi surface wasn't checked. With an eighth of the points on the mesh for the Fermi surface, the resistivity comes out within 1%, and the wire's differs by 1%. The full mesh's density of states is within 3% of the converged one. The phonons' own mesh wasn't refined. The phonons were calculated directly at none of the wavevectors that would double the primitive cell, so an instability there could be missed.", "The remaining notes are on the crystal's structure and ground state.", "Learned potentials relaxed some other structures of this formula and put them higher, and DFT didn't calculate them, so one may still be lower."]}, "run_times": {"this_property": ["r²SCAN single point, 2 runs (12 atoms): 11 s (72 k-points) and 20 s (576 k-points) on 4 vCPUs (AMD EPYC).", "r²SCAN relaxation (12 atoms, 243 k-points, 2 steps): 8 s on 16 vCPUs (AMD EPYC).", "r²SCAN DFPT electron–phonon coupling with its ground state, Boltzmann resistivity and Eliashberg equations (12 atoms, 243 k-points, 9-point q-mesh, 4,608-point fine k- and q-mesh): 76 min on 60 vCPUs (Intel Xeon).", "Together these used 76 vCPU-hours."]}}